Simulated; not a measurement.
{"material": "amorphous B₀.₇Hf₀.₃O₁.₆₅ on 4H-SiC", "family": "amorphous insulators on GaN and silicon carbide", "design": {"channel": "4H-SiC", "host": "B", "guest": "Hf", "share": 0.3, "nitrogen": 0}, "what": "one periodic stack of amorphous B₀.₇Hf₀.₃O₁.₆₅ and 4H-SiC(0001), with two interfaces", "formula": "Hf12B28C120H24O78Si120", "method": "Quenched from the melt with the learned potential PET-MAD, and partly relaxed in r²SCAN with the channel's inner planes held. The barriers use this stack's line-up, HSE06 edges for the channel, and dielectric-dependent PBE0 edges for the vibrating glass. The channel is two mirrored halves, whose backs are capped with hydrogen and face each other across a gap.", "check_against_measurements": {"summary": "Barriers for holes were compared with 18 photoemission values from three groups, mostly of simple oxides on GaN. A change of insulator within one group's values was 0.63 eV off, against 1.03 eV for predicting no change, but among the metal oxides alone it was hardly better than predicting no change. Barriers for electrons failed the same check (1.6 eV off, no better than no change), and oxynitrides, the interface's own dipole and the other properties are unchecked.", "properties": {"barrier for holes": {"bar": "missed, with an error in a change of 0.63 eV, where 0.5 was allowed and predicting no change gives 1.03", "least_change_taken_as_resolved": "0.65 eV"}}, "failed": {"barrier for electrons": "an error in a change of 1.63 eV, against a bar of 0.50 and 1.60 for predicting no change"}}, "known_limit": "Against 12 measured cases on GaN and SiC, ten of this method's conduction edges were within about 0.8 eV, as often high as low. MgO's was about 3 eV too low, and that of an oxide of Al and Ti 1.5 eV too high. So a change in the barrier for electrons between insulators was no better than predicting none.", "caveats": ["By our own rule, a cell is partly crystallised if its cations' strongest Bragg peak is over half a perfect crystal's. Glassy ones have 0.15 to 0.4 of it, and some lie between.", "The hybrid's gaps of these glasses can miss those of real films by about 2 eV either way. Silica's is 9.9 eV against a measured 8.9 (Afanas'ev and Stesmans, 2000), and MgO's barriers on GaN are 2.3 eV for holes and 0.1 for electrons, against a measured 1.2 and 2.8 (Supardan and colleagues, 2019)."], "quench_ps": 13.8, "partly_crystallised": false, "strongest_bragg_peak_of_the_cations": 0.187, "barriers_ev": {"electrons": 2.802, "holes": 2.451}, "r2scan_gap_at_one_k_point_ev": 2.932, "largest_force_left_ev_angstrom": 0.111, "structure_from_learned_potential": {"lattice_angstrom": [[9.228, 5.328, 0.0], [-9.228, 5.328, 0.0], [0.0, 0.0, 45.257]], "sites_fractional": [["Si", 0.0006, 0.5054, 0.6054], ["Si", 0.1654, 0.8368, 0.6025], ["Si", 0.0027, 0.0057, 0.6053], ["Si", 0.1643, 0.3369, 0.6071], ["Si", 0.3364, 0.6756, 0.6053], ["Si", 0.3352, 0.1708, 0.6053], ["Si", 0.4993, 0.5033, 0.6053], ["Si", 0.6713, 0.8323, 0.6052], ["Si", 0.5014, 0.997, 0.6039], ["Si", 0.6653, 0.3349, 0.6041], ["Si", 0.8313, 0.6714, 0.6042], ["Si", 0.8296, 0.168, 0.6074], ["C", 0.1677, 0.6697, 0.591], ["C", 0.3358, 0.0027, 0.5914], ["C", 0.1686, 0.1715, 0.5919], ["C", 0.3317, 0.5041, 0.5928], ["C", 0.5049, 0.8342, 0.5908], ["C", 0.4996, 0.3367, 0.5913], ["C", 0.6647, 0.6661, 0.5902], ["C", 0.8347, 0.0037, 0.5924], ["C", 0.6649, 0.1667, 0.5913], ["C", 0.8333, 0.5035, 0.5919], ["C", 0.999, 0.8372, 0.5906], ["C", 0.997, 0.335, 0.5928], ["Si", 0.1668, 0.6666, 0.5495], ["Si", 0.3341, 0.001, 0.5496], ["Si", 0.1669, 0.1678, 0.5501], ["Si", 0.3328, 0.5007, 0.5504], ["Si", 0.5011, 0.8332, 0.5495], ["Si", 0.4997, 0.334, 0.5497], ["Si", 0.6659, 0.6663, 0.5493], ["Si", 0.8336, 0.001, 0.5503], ["Si", 0.6665, 0.1663, 0.5498], ["Si", 0.8333, 0.5006, 0.5499], ["Si", 0.9994, 0.8341, 0.5493], ["Si", 0.9992, 0.3332, 0.5506], ["C", 0.1667, 0.5, 0.5361], ["C", 0.3333, 0.8333, 0.5361], ["C", 0.1667, 1.0, 0.5361], ["C", 0.3333, 0.3333, 0.5361], ["C", 0.5, 0.6667, 0.5361], ["C", 0.5, 0.1667, 0.5361], ["C", 0.6667, 0.5, 0.5361], ["C", 0.8333, 0.8333, 0.5361], ["C", 0.6667, 1.0, 0.5361], ["C", 0.8333, 0.3333, 0.5361], ["C", 0.0, 0.6667, 0.5361], ["C", 0.0, 0.1667, 0.5361], ["Si", 0.1667, 0.5, 0.4943], ["Si", 0.3333, 0.8333, 0.4943], ["Si", 0.1667, 1.0, 0.4943], ["Si", 0.3333, 0.3333, 0.4943], ["Si", 0.5, 0.6667, 0.4943], ["Si", 0.5, 0.1667, 0.4943], ["Si", 0.6667, 0.5, 0.4943], ["Si", 0.8333, 0.8333, 0.4943], ["Si", 0.6667, 1.0, 0.4943], ["Si", 0.8333, 0.3333, 0.4943], ["Si", 0.0, 0.6667, 0.4943], ["Si", 0.0, 0.1667, 0.4943], ["C", 0.1667, 0.6667, 0.4803], ["C", 0.3333, 0.0, 0.4803], ["C", 0.1667, 0.1667, 0.4803], ["C", 0.3333, 0.5, 0.4803], ["C", 0.5, 0.8333, 0.4803], ["C", 0.5, 0.3333, 0.4803], ["C", 0.6667, 0.6667, 0.4803], ["C", 0.8333, 0.0, 0.4803], ["C", 0.6667, 0.1667, 0.4803], ["C", 0.8333, 0.5, 0.4803], ["C", 0.0, 0.8333, 0.4803], ["C", 0.0, 0.3333, 0.4803], ["Si", 0.1667, 0.6667, 0.4386], ["Si", 0.3333, 0.0, 0.4386], ["Si", 0.1667, 0.1667, 0.4386], ["Si", 0.3333, 0.5, 0.4386], ["Si", 0.5, 0.8333, 0.4386], ["Si", 0.5, 0.3333, 0.4386], ["Si", 0.6667, 0.6667, 0.4386], ["Si", 0.8333, 0.0, 0.4386], ["Si", 0.6667, 0.1667, 0.4386], ["Si", 0.8333, 0.5, 0.4386], ["Si", 0.0, 0.8333, 0.4386], ["Si", 0.0, 0.3333, 0.4386], ["C", 1.0, 0.5, 0.4248], ["C", 0.1667, 0.8333, 0.4248], ["C", 0.0, 0.0, 0.4248], ["C", 0.1667, 0.3333, 0.4248], ["C", 0.3333, 0.6667, 0.4248], ["C", 0.3333, 0.1667, 0.4248], ["C", 0.5, 0.5, 0.4248], ["C", 0.6667, 0.8333, 0.4248], ["C", 0.5, 1.0, 0.4248], ["C", 0.6667, 0.3333, 0.4248], ["C", 0.8333, 0.6667, 0.4248], ["C", 0.8333, 0.1667, 0.4248], ["Si", 1.0, 0.5, 0.383], ["Si", 0.1667, 0.8333, 0.383], ["Si", 0.0, 0.0, 0.383], ["Si", 0.1667, 0.3333, 0.383], ["Si", 0.3333, 0.6667, 0.383], ["Si", 0.3333, 0.1667, 0.383], ["Si", 0.5, 0.5, 0.383], ["Si", 0.6667, 0.8333, 0.383], ["Si", 0.5, 1.0, 0.383], ["Si", 0.6667, 0.3333, 0.383], ["Si", 0.8333, 0.6667, 0.383], ["Si", 0.8333, 0.1667, 0.383], ["C", 0.1667, 0.6667, 0.369], ["C", 0.3333, 0.0, 0.369], ["C", 0.1667, 0.1667, 0.369], ["C", 0.3333, 0.5, 0.369], ["C", 0.5, 0.8333, 0.369], ["C", 0.5, 0.3333, 0.369], ["C", 0.6667, 0.6667, 0.369], ["C", 0.8333, 0.0, 0.369], ["C", 0.6667, 0.1667, 0.369], ["C", 0.8333, 0.5, 0.369], ["C", 0.0, 0.8333, 0.369], ["C", 0.0, 0.3333, 0.369], ["H", 0.1667, 0.6667, 0.3454], ["H", 0.3333, 0.0, 0.3454], ["H", 0.1667, 0.1667, 0.3454], ["H", 0.3333, 0.5, 0.3454], ["H", 0.5, 0.8333, 0.3454], ["H", 0.5, 0.3333, 0.3454], ["H", 0.6667, 0.6667, 0.3454], ["H", 0.8333, 0.0, 0.3454], ["H", 0.6667, 0.1667, 0.3454], ["H", 0.8333, 0.5, 0.3454], ["H", 0.0, 0.8333, 0.3454], ["H", 0.0, 0.3333, 0.3454], ["Si", 0.9985, 0.4995, 0.0007], ["Si", 0.1637, 0.8387, 0.9986], ["Si", 1.0, 0.0037, 0.0016], ["Si", 0.1618, 0.3273, 0.001], ["Si", 0.3267, 0.6639, 0.9989], ["Si", 0.3348, 0.1687, 0.0006], ["Si", 0.5018, 0.5053, 0.0004], ["Si", 0.6611, 0.8277, 0.9998], ["Si", 0.4966, 0.997, 0.0001], ["Si", 0.6655, 0.3371, 0.9987], ["Si", 0.8332, 0.6698, 0.9999], ["Si", 0.8325, 0.1745, 0.9995], ["C", 0.1638, 0.6694, 0.0128], ["C", 0.3324, 0.0009, 0.0138], ["C", 0.167, 0.1661, 0.0152], ["C", 0.3295, 0.4982, 0.013], ["C", 0.4959, 0.8298, 0.0137], ["C", 0.5002, 0.3371, 0.0134], ["C", 0.6674, 0.6679, 0.0149], ["C", 0.8291, 0.0019, 0.0117], ["C", 0.6638, 0.168, 0.0131], ["C", 0.8325, 0.5017, 0.0135], ["C", 0.998, 0.8364, 0.0143], ["C", 0.9996, 0.3341, 0.0148], ["Si", 0.1663, 0.6674, 0.0551], ["Si", 0.333, 0.9999, 0.0555], ["Si", 0.1671, 0.1665, 0.0563], ["Si", 0.3326, 0.4998, 0.0553], ["Si", 0.4989, 0.8323, 0.0554], ["Si", 0.5004, 0.3342, 0.0554], ["Si", 0.667, 0.6669, 0.056], ["Si", 0.8321, 0.0003, 0.0551], ["Si", 0.6662, 0.1671, 0.0552], ["Si", 0.833, 0.5003, 0.0554], ["Si", 0.9998, 0.8338, 0.0557], ["Si", 0.9999, 0.3335, 0.0561], ["C", 0.1667, 0.5, 0.0694], ["C", 0.3333, 0.8333, 0.0694], ["C", 0.1667, 1.0, 0.0694], ["C", 0.3333, 0.3333, 0.0694], ["C", 0.5, 0.6667, 0.0694], ["C", 0.5, 0.1667, 0.0694], ["C", 0.6667, 0.5, 0.0694], ["C", 0.8333, 0.8333, 0.0694], ["C", 0.6667, 1.0, 0.0694], ["C", 0.8333, 0.3333, 0.0694], ["C", 0.0, 0.6667, 0.0694], ["C", 0.0, 0.1667, 0.0694], ["Si", 0.1667, 0.5, 0.1113], ["Si", 0.3333, 0.8333, 0.1113], ["Si", 0.1667, 1.0, 0.1113], ["Si", 0.3333, 0.3333, 0.1113], ["Si", 0.5, 0.6667, 0.1113], ["Si", 0.5, 0.1667, 0.1113], ["Si", 0.6667, 0.5, 0.1113], ["Si", 0.8333, 0.8333, 0.1113], ["Si", 0.6667, 1.0, 0.1113], ["Si", 0.8333, 0.3333, 0.1113], ["Si", 0.0, 0.6667, 0.1113], ["Si", 0.0, 0.1667, 0.1113], ["C", 0.1667, 0.6667, 0.1252], ["C", 0.3333, 0.0, 0.1252], ["C", 0.1667, 0.1667, 0.1252], ["C", 0.3333, 0.5, 0.1252], ["C", 0.5, 0.8333, 0.1252], ["C", 0.5, 0.3333, 0.1252], ["C", 0.6667, 0.6667, 0.1252], ["C", 0.8333, 0.0, 0.1252], ["C", 0.6667, 0.1667, 0.1252], ["C", 0.8333, 0.5, 0.1252], ["C", 0.0, 0.8333, 0.1252], ["C", 0.0, 0.3333, 0.1252], ["Si", 0.1667, 0.6667, 0.1669], ["Si", 0.3333, 0.0, 0.1669], ["Si", 0.1667, 0.1667, 0.1669], ["Si", 0.3333, 0.5, 0.1669], ["Si", 0.5, 0.8333, 0.1669], ["Si", 0.5, 0.3333, 0.1669], ["Si", 0.6667, 0.6667, 0.1669], ["Si", 0.8333, 0.0, 0.1669], ["Si", 0.6667, 0.1667, 0.1669], ["Si", 0.8333, 0.5, 0.1669], ["Si", 0.0, 0.8333, 0.1669], ["Si", 0.0, 0.3333, 0.1669], ["C", 1.0, 0.5, 0.1807], ["C", 0.1667, 0.8333, 0.1807], ["C", 0.0, 0.0, 0.1807], ["C", 0.1667, 0.3333, 0.1807], ["C", 0.3333, 0.6667, 0.1807], ["C", 0.3333, 0.1667, 0.1807], ["C", 0.5, 0.5, 0.1807], ["C", 0.6667, 0.8333, 0.1807], ["C", 0.5, 1.0, 0.1807], ["C", 0.6667, 0.3333, 0.1807], ["C", 0.8333, 0.6667, 0.1807], ["C", 0.8333, 0.1667, 0.1807], ["Si", 1.0, 0.5, 0.2225], ["Si", 0.1667, 0.8333, 0.2225], ["Si", 0.0, 0.0, 0.2225], ["Si", 0.1667, 0.3333, 0.2225], ["Si", 0.3333, 0.6667, 0.2225], ["Si", 0.3333, 0.1667, 0.2225], ["Si", 0.5, 0.5, 0.2225], ["Si", 0.6667, 0.8333, 0.2225], ["Si", 0.5, 1.0, 0.2225], ["Si", 0.6667, 0.3333, 0.2225], ["Si", 0.8333, 0.6667, 0.2225], ["Si", 0.8333, 0.1667, 0.2225], ["C", 0.1667, 0.6667, 0.2365], ["C", 0.3333, 0.0, 0.2365], ["C", 0.1667, 0.1667, 0.2365], ["C", 0.3333, 0.5, 0.2365], ["C", 0.5, 0.8333, 0.2365], ["C", 0.5, 0.3333, 0.2365], ["C", 0.6667, 0.6667, 0.2365], ["C", 0.8333, 0.0, 0.2365], ["C", 0.6667, 0.1667, 0.2365], ["C", 0.8333, 0.5, 0.2365], ["C", 0.0, 0.8333, 0.2365], ["C", 0.0, 0.3333, 0.2365], ["H", 0.1667, 0.6667, 0.2601], ["H", 0.3333, 0.0, 0.2601], ["H", 0.1667, 0.1667, 0.2601], ["H", 0.3333, 0.5, 0.2601], ["H", 0.5, 0.8333, 0.2601], ["H", 0.5, 0.3333, 0.2601], ["H", 0.6667, 0.6667, 0.2601], ["H", 0.8333, 0.0, 0.2601], ["H", 0.6667, 0.1667, 0.2601], ["H", 0.8333, 0.5, 0.2601], ["H", 0.0, 0.8333, 0.2601], ["H", 0.0, 0.3333, 0.2601], ["B", 0.6665, 0.2062, 0.7913], ["O", 0.7538, 0.3254, 0.6995], ["Hf", 0.0303, 0.6229, 0.7546], ["Hf", 0.9591, 0.2826, 0.7682], ["O", 0.4406, 0.2832, 0.9188], ["O", 0.8511, 0.5662, 0.7229], ["B", 0.0107, 0.1056, 0.7299], ["B", 0.8111, 0.9013, 0.8866], ["B", 0.4726, 0.1522, 0.7593], ["O", 0.9202, 0.4114, 0.739], ["O", 0.4807, 0.7276, 0.8409], ["O", 0.5224, 0.125, 0.7848], ["O", 0.3358, 0.1756, 0.6411], ["O", 0.1354, 0.1511, 0.6843], ["O", 0.5048, 0.5135, 0.6412], ["O", 0.0165, 0.0248, 0.9643], ["Hf", 0.0366, 0.5351, 0.8999], ["O", 0.0685, 0.8152, 0.7348], ["O", 0.3446, 0.7131, 0.641], ["O", 0.5134, 0.5339, 0.9645], ["O", 0.1632, 0.8484, 0.6382], ["O", 0.6586, 0.325, 0.64], ["O", 0.1574, 0.342, 0.6425], ["O", 0.6708, 0.3461, 0.963], ["O", 0.9529, 0.8833, 0.8063], ["O", 0.2305, 0.7017, 0.7421], ["Hf", 0.27, 0.869, 0.7184], ["O", 0.7564, 0.1719, 0.7757], ["B", 0.8964, 0.3447, 0.9507], ["O", 0.0753, 0.4774, 0.687], ["O", 0.0076, 0.0136, 0.6412], ["B", 0.747, 0.745, 0.6555], ["O", 0.3489, 0.0248, 0.8851], ["Hf", 0.6325, 0.2962, 0.9194], ["O", 0.8194, 0.6392, 0.8271], ["B", 0.3311, 0.6255, 0.9338], ["B", 0.3572, 0.9039, 0.8902], ["O", 0.0141, 0.6988, 0.9075], ["B", 0.4465, 0.4593, 0.6686], ["O", 0.6564, 0.3602, 0.8771], ["B", 0.7334, 0.0447, 0.8606], ["O", 0.7554, 0.7344, 0.7553], ["O", 0.588, 0.0993, 0.9203], ["B", 0.0585, 0.5651, 0.6688], ["O", 0.4848, 0.9778, 0.9649], ["B", 0.5393, 0.35, 0.8619], ["O", 0.987, 0.4749, 0.9644], ["O", 0.7602, 0.805, 0.8639], ["O", 0.8444, 0.2108, 0.9634], ["B", 0.8316, 0.43, 0.7193], ["O", 0.9976, 0.6895, 0.7946], ["O", 0.141, 0.2893, 0.965], ["B", 0.5456, 0.664, 0.9513], ["B", 0.9212, 0.7465, 0.8091], ["B", 0.3381, 0.0802, 0.8584], ["O", 0.0287, 0.245, 0.7265], ["B", 0.0747, 0.033, 0.6678], ["O", 0.4582, 0.3464, 0.68], ["B", 0.1094, 0.1607, 0.9517], ["O", 0.3406, 0.1744, 0.9648], ["O", 0.9974, 0.4952, 0.858], ["O", 0.1503, 0.8508, 0.9634], ["O", 0.4519, 0.1246, 0.6804], ["O", 0.2201, 0.5642, 0.9145], ["B", 0.4104, 0.8416, 0.6567], ["B", 0.4659, 0.375, 0.7449], ["B", 0.2323, 0.1992, 0.7601], ["O", 0.7215, 0.3211, 0.8101], ["O", 0.3894, 0.8501, 0.6855], ["B", 0.3265, 0.2112, 0.9361], ["O", 0.3492, 0.8117, 0.8683], ["Hf", 0.8687, 0.7824, 0.7197], ["O", 0.8054, 0.1651, 0.6431], ["O", 0.2296, 0.9964, 0.8395], ["O", 0.3164, 0.303, 0.7397], ["Hf", 0.1252, 0.0694, 0.8168], ["O", 0.0113, 0.2026, 0.804], ["O", 0.5326, 0.2959, 0.7504], ["O", 0.5412, 0.5205, 0.7443], ["O", 0.3093, 0.6482, 0.9633], ["O", 0.8394, 0.6855, 0.964], ["O", 0.0711, 0.9074, 0.68], ["O", 0.6842, 0.8161, 0.6411], ["O", 0.8843, 0.8872, 0.9098], ["Hf", 0.6582, 0.1886, 0.6679], ["O", 0.0857, 0.6993, 0.6804], ["Hf", 0.898, 0.4949, 0.8224], ["O", 0.1842, 0.1627, 0.927], ["B", 0.9612, 0.167, 0.8333], ["O", 0.0908, 0.0974, 0.7533], ["O", 0.742, 0.7301, 0.6847], ["B", 0.0958, 0.8124, 0.6641], ["O", 0.0462, 0.1338, 0.8498], ["O", 0.6388, 0.7969, 0.9638], ["O", 0.8687, 0.3605, 0.9211], ["O", 0.8288, 0.1491, 0.8408], ["O", 0.378, 0.0403, 0.742], ["B", 0.6267, 0.6231, 0.7653], ["B", 0.4833, 0.9838, 0.935], ["O", 0.3691, 0.5044, 0.6843], ["Hf", 0.9847, 0.8198, 0.9357], ["O", 0.4265, 0.2213, 0.8514], ["B", 0.4149, 0.2152, 0.6674], ["O", 0.9057, 0.9858, 0.7178], ["O", 0.7854, 0.0165, 0.8857], ["O", 0.004, 0.5282, 0.641], ["O", 0.4694, 0.6564, 0.9263], ["O", 0.5322, 0.4696, 0.8552], ["O", 0.2781, 0.193, 0.7873], ["O", 0.5025, 0.9745, 0.6409], ["O", 0.0191, 0.4696, 0.7896], ["B", 0.4746, 0.8357, 0.8543], ["O", 0.8254, 0.6923, 0.6399], ["Hf", 0.6195, 0.6567, 0.8367], ["Hf", 0.165, 0.3539, 0.6865], ["O", 0.5898, 0.9785, 0.8536], ["O", 0.5871, 0.6154, 0.7936], ["O", 0.3748, 0.874, 0.9191]]}, "structure_after_r2scan": {"lattice_angstrom": [[9.228, 5.328, 0.0], [-9.228, 5.328, 0.0], [0.0, 0.0, 45.257]], "sites_fractional": [["Si", 0.0002, 0.5027, 0.6054], ["Si", 0.1654, 0.8344, 0.6028], ["Si", 0.0021, 0.0025, 0.6053], ["Si", 0.1632, 0.3337, 0.6065], ["Si", 0.3358, 0.6724, 0.6052], ["Si", 0.3348, 0.1683, 0.6055], ["Si", 0.4985, 0.5004, 0.6057], ["Si", 0.6712, 0.8295, 0.6054], ["Si", 0.5005, 0.9942, 0.6039], ["Si", 0.6648, 0.3319, 0.605], ["Si", 0.8309, 0.6682, 0.6042], ["Si", 0.8294, 0.1654, 0.6073], ["C", 0.1672, 0.6675, 0.5911], ["C", 0.3353, 0.0005, 0.5915], ["C", 0.1681, 0.1686, 0.592], ["C", 0.3314, 0.5015, 0.5928], ["C", 0.5047, 0.8318, 0.5909], ["C", 0.4997, 0.3345, 0.5917], ["C", 0.6641, 0.6634, 0.5904], ["C", 0.8344, 0.0011, 0.5925], ["C", 0.6645, 0.1645, 0.5915], ["C", 0.8327, 0.5005, 0.5922], ["C", 0.999, 0.8345, 0.5908], ["C", 0.9967, 0.3331, 0.5926], ["Si", 0.1666, 0.6662, 0.5496], ["Si", 0.3341, 0.0007, 0.5497], ["Si", 0.1669, 0.1672, 0.5502], ["Si", 0.3329, 0.5003, 0.5504], ["Si", 0.5013, 0.8328, 0.5496], ["Si", 0.4999, 0.3337, 0.55], ["Si", 0.6657, 0.6658, 0.5495], ["Si", 0.8334, 0.0004, 0.5504], ["Si", 0.6663, 0.166, 0.5499], ["Si", 0.833, 0.4999, 0.5501], ["Si", 0.9995, 0.8336, 0.5495], ["Si", 0.999, 0.3329, 0.5505], ["C", 0.1667, 0.5, 0.5361], ["C", 0.3333, 0.8333, 0.5361], ["C", 0.1667, 1.0, 0.5361], ["C", 0.3333, 0.3333, 0.5361], ["C", 0.5, 0.6667, 0.5361], ["C", 0.5, 0.1667, 0.5361], ["C", 0.6667, 0.5, 0.5361], ["C", 0.8333, 0.8333, 0.5361], ["C", 0.6667, 1.0, 0.5361], ["C", 0.8333, 0.3333, 0.5361], ["C", 0.0, 0.6667, 0.5361], ["C", 0.0, 0.1667, 0.5361], ["Si", 0.1667, 0.5, 0.4943], ["Si", 0.3333, 0.8333, 0.4943], ["Si", 0.1667, 1.0, 0.4943], ["Si", 0.3333, 0.3333, 0.4943], ["Si", 0.5, 0.6667, 0.4943], ["Si", 0.5, 0.1667, 0.4943], ["Si", 0.6667, 0.5, 0.4943], ["Si", 0.8333, 0.8333, 0.4943], ["Si", 0.6667, 1.0, 0.4943], ["Si", 0.8333, 0.3333, 0.4943], ["Si", 0.0, 0.6667, 0.4943], ["Si", 0.0, 0.1667, 0.4943], ["C", 0.1667, 0.6667, 0.4803], ["C", 0.3333, 0.0, 0.4803], ["C", 0.1667, 0.1667, 0.4803], ["C", 0.3333, 0.5, 0.4803], ["C", 0.5, 0.8333, 0.4803], ["C", 0.5, 0.3333, 0.4803], ["C", 0.6667, 0.6667, 0.4803], ["C", 0.8333, 0.0, 0.4803], ["C", 0.6667, 0.1667, 0.4803], ["C", 0.8333, 0.5, 0.4803], ["C", 0.0, 0.8333, 0.4803], ["C", 0.0, 0.3333, 0.4803], ["Si", 0.1667, 0.6667, 0.4386], ["Si", 0.3333, 0.0, 0.4386], ["Si", 0.1667, 0.1667, 0.4386], ["Si", 0.3333, 0.5, 0.4386], ["Si", 0.5, 0.8333, 0.4386], ["Si", 0.5, 0.3333, 0.4386], ["Si", 0.6667, 0.6667, 0.4386], ["Si", 0.8333, 0.0, 0.4386], ["Si", 0.6667, 0.1667, 0.4386], ["Si", 0.8333, 0.5, 0.4386], ["Si", 0.0, 0.8333, 0.4386], ["Si", 0.0, 0.3333, 0.4386], ["C", 1.0, 0.5, 0.4248], ["C", 0.1667, 0.8333, 0.4248], ["C", 0.0, 0.0, 0.4248], ["C", 0.1667, 0.3333, 0.4248], ["C", 0.3333, 0.6667, 0.4248], ["C", 0.3333, 0.1667, 0.4248], ["C", 0.5, 0.5, 0.4248], ["C", 0.6667, 0.8333, 0.4248], ["C", 0.5, 1.0, 0.4248], ["C", 0.6667, 0.3333, 0.4248], ["C", 0.8333, 0.6667, 0.4248], ["C", 0.8333, 0.1667, 0.4248], ["Si", 1.0, 0.5, 0.383], ["Si", 0.1667, 0.8333, 0.383], ["Si", 0.0, 0.0, 0.383], ["Si", 0.1667, 0.3333, 0.383], ["Si", 0.3333, 0.6667, 0.383], ["Si", 0.3333, 0.1667, 0.383], ["Si", 0.5, 0.5, 0.383], ["Si", 0.6667, 0.8333, 0.383], ["Si", 0.5, 1.0, 0.383], ["Si", 0.6667, 0.3333, 0.383], ["Si", 0.8333, 0.6667, 0.383], ["Si", 0.8333, 0.1667, 0.383], ["C", 0.1667, 0.6667, 0.369], ["C", 0.3333, 0.0, 0.369], ["C", 0.1667, 0.1667, 0.369], ["C", 0.3333, 0.5, 0.369], ["C", 0.5, 0.8333, 0.369], ["C", 0.5, 0.3333, 0.369], ["C", 0.6667, 0.6667, 0.369], ["C", 0.8333, 0.0, 0.369], ["C", 0.6667, 0.1667, 0.369], ["C", 0.8333, 0.5, 0.369], ["C", 0.0, 0.8333, 0.369], ["C", 0.0, 0.3333, 0.369], ["H", 0.1667, 0.6667, 0.3454], ["H", 0.3333, 0.0, 0.3454], ["H", 0.1667, 0.1667, 0.3454], ["H", 0.3333, 0.5, 0.3454], ["H", 0.5, 0.8333, 0.3454], ["H", 0.5, 0.3333, 0.3454], ["H", 0.6667, 0.6667, 0.3454], ["H", 0.8333, 0.0, 0.3454], ["H", 0.6667, 0.1667, 0.3454], ["H", 0.8333, 0.5, 0.3454], ["H", 0.0, 0.8333, 0.3454], ["H", 0.0, 0.3333, 0.3454], ["Si", 0.0001, 0.4974, 0.0009], ["Si", 0.1666, 0.837, 0.9991], ["Si", 0.002, 0.0022, 0.0015], ["Si", 0.1634, 0.3259, 0.0012], ["Si", 0.3294, 0.6624, 0.9992], ["Si", 0.3367, 0.1675, 0.0011], ["Si", 0.5037, 0.5036, 0.0008], ["Si", 0.6633, 0.8268, 0.0002], ["Si", 0.4979, 0.9952, 0.0007], ["Si", 0.6671, 0.3348, 0.9989], ["Si", 0.8348, 0.6677, 0.0002], ["Si", 0.834, 0.1719, 0.0001], ["C", 0.1659, 0.6676, 0.0128], ["C", 0.3343, 0.0001, 0.0141], ["C", 0.1686, 0.1648, 0.0153], ["C", 0.3313, 0.4966, 0.0132], ["C", 0.498, 0.8287, 0.0139], ["C", 0.502, 0.3358, 0.0136], ["C", 0.6694, 0.6668, 0.0151], ["C", 0.8312, 0.0004, 0.0119], ["C", 0.665, 0.1659, 0.0133], ["C", 0.8341, 0.5, 0.0136], ["C", 0.9999, 0.8349, 0.0142], ["C", 0.0013, 0.3326, 0.0151], ["Si", 0.1665, 0.667, 0.0551], ["Si", 0.3332, 0.9998, 0.0556], ["Si", 0.1673, 0.1662, 0.0563], ["Si", 0.3326, 0.4992, 0.0553], ["Si", 0.4993, 0.8319, 0.0555], ["Si", 0.5008, 0.3341, 0.0555], ["Si", 0.6673, 0.6666, 0.056], ["Si", 0.8324, 0.9998, 0.0551], ["Si", 0.6662, 0.1667, 0.0553], ["Si", 0.8331, 0.5, 0.0554], ["Si", 1.0, 0.8336, 0.0557], ["Si", 0.0003, 0.3333, 0.0561], ["C", 0.1667, 0.5, 0.0694], ["C", 0.3333, 0.8333, 0.0694], ["C", 0.1667, 1.0, 0.0694], ["C", 0.3333, 0.3333, 0.0694], ["C", 0.5, 0.6667, 0.0694], ["C", 0.5, 0.1667, 0.0694], ["C", 0.6667, 0.5, 0.0694], ["C", 0.8333, 0.8333, 0.0694], ["C", 0.6667, 1.0, 0.0694], ["C", 0.8333, 0.3333, 0.0694], ["C", 0.0, 0.6667, 0.0694], ["C", 0.0, 0.1667, 0.0694], ["Si", 0.1667, 0.5, 0.1113], ["Si", 0.3333, 0.8333, 0.1113], ["Si", 0.1667, 1.0, 0.1113], ["Si", 0.3333, 0.3333, 0.1113], ["Si", 0.5, 0.6667, 0.1113], ["Si", 0.5, 0.1667, 0.1113], ["Si", 0.6667, 0.5, 0.1113], ["Si", 0.8333, 0.8333, 0.1113], ["Si", 0.6667, 1.0, 0.1113], ["Si", 0.8333, 0.3333, 0.1113], ["Si", 0.0, 0.6667, 0.1113], ["Si", 0.0, 0.1667, 0.1113], ["C", 0.1667, 0.6667, 0.1252], ["C", 0.3333, 0.0, 0.1252], ["C", 0.1667, 0.1667, 0.1252], ["C", 0.3333, 0.5, 0.1252], ["C", 0.5, 0.8333, 0.1252], ["C", 0.5, 0.3333, 0.1252], ["C", 0.6667, 0.6667, 0.1252], ["C", 0.8333, 0.0, 0.1252], ["C", 0.6667, 0.1667, 0.1252], ["C", 0.8333, 0.5, 0.1252], ["C", 0.0, 0.8333, 0.1252], ["C", 0.0, 0.3333, 0.1252], ["Si", 0.1667, 0.6667, 0.1669], ["Si", 0.3333, 0.0, 0.1669], ["Si", 0.1667, 0.1667, 0.1669], ["Si", 0.3333, 0.5, 0.1669], ["Si", 0.5, 0.8333, 0.1669], ["Si", 0.5, 0.3333, 0.1669], ["Si", 0.6667, 0.6667, 0.1669], ["Si", 0.8333, 0.0, 0.1669], ["Si", 0.6667, 0.1667, 0.1669], ["Si", 0.8333, 0.5, 0.1669], ["Si", 0.0, 0.8333, 0.1669], ["Si", 0.0, 0.3333, 0.1669], ["C", 1.0, 0.5, 0.1807], ["C", 0.1667, 0.8333, 0.1807], ["C", 0.0, 0.0, 0.1807], ["C", 0.1667, 0.3333, 0.1807], ["C", 0.3333, 0.6667, 0.1807], ["C", 0.3333, 0.1667, 0.1807], ["C", 0.5, 0.5, 0.1807], ["C", 0.6667, 0.8333, 0.1807], ["C", 0.5, 1.0, 0.1807], ["C", 0.6667, 0.3333, 0.1807], ["C", 0.8333, 0.6667, 0.1807], ["C", 0.8333, 0.1667, 0.1807], ["Si", 1.0, 0.5, 0.2225], ["Si", 0.1667, 0.8333, 0.2225], ["Si", 0.0, 0.0, 0.2225], ["Si", 0.1667, 0.3333, 0.2225], ["Si", 0.3333, 0.6667, 0.2225], ["Si", 0.3333, 0.1667, 0.2225], ["Si", 0.5, 0.5, 0.2225], ["Si", 0.6667, 0.8333, 0.2225], ["Si", 0.5, 1.0, 0.2225], ["Si", 0.6667, 0.3333, 0.2225], ["Si", 0.8333, 0.6667, 0.2225], ["Si", 0.8333, 0.1667, 0.2225], ["C", 0.1667, 0.6667, 0.2365], ["C", 0.3333, 0.0, 0.2365], ["C", 0.1667, 0.1667, 0.2365], ["C", 0.3333, 0.5, 0.2365], ["C", 0.5, 0.8333, 0.2365], ["C", 0.5, 0.3333, 0.2365], ["C", 0.6667, 0.6667, 0.2365], ["C", 0.8333, 0.0, 0.2365], ["C", 0.6667, 0.1667, 0.2365], ["C", 0.8333, 0.5, 0.2365], ["C", 0.0, 0.8333, 0.2365], ["C", 0.0, 0.3333, 0.2365], ["H", 0.1667, 0.6667, 0.2601], ["H", 0.3333, 0.0, 0.2601], ["H", 0.1667, 0.1667, 0.2601], ["H", 0.3333, 0.5, 0.2601], ["H", 0.5, 0.8333, 0.2601], ["H", 0.5, 0.3333, 0.2601], ["H", 0.6667, 0.6667, 0.2601], ["H", 0.8333, 0.0, 0.2601], ["H", 0.6667, 0.1667, 0.2601], ["H", 0.8333, 0.5, 0.2601], ["H", 0.0, 0.8333, 0.2601], ["H", 0.0, 0.3333, 0.2601], ["B", 0.6812, 0.1848, 0.7923], ["O", 0.7525, 0.3006, 0.7012], ["Hf", 0.0329, 0.6025, 0.7548], ["Hf", 0.9745, 0.2661, 0.7707], ["O", 0.4473, 0.2701, 0.9189], ["O", 0.862, 0.5476, 0.7216], ["B", 0.0031, 0.0974, 0.7308], ["B", 0.8199, 0.8938, 0.8872], ["B", 0.4782, 0.1281, 0.7609], ["O", 0.908, 0.3851, 0.7432], ["O", 0.4913, 0.7157, 0.8423], ["O", 0.5383, 0.1014, 0.7848], ["O", 0.335, 0.1714, 0.6414], ["O", 0.1347, 0.1416, 0.6842], ["O", 0.5019, 0.51, 0.6418], ["O", 0.0209, 0.0223, 0.9642], ["Hf", 0.0432, 0.5242, 0.9004], ["O", 0.0723, 0.7996, 0.7354], ["O", 0.3447, 0.7074, 0.6411], ["O", 0.518, 0.5318, 0.9649], ["O", 0.1676, 0.8457, 0.6386], ["O", 0.6575, 0.3174, 0.6409], ["O", 0.1534, 0.3346, 0.642], ["O", 0.6737, 0.3403, 0.9631], ["O", 0.9539, 0.8632, 0.8075], ["O", 0.2311, 0.6802, 0.7412], ["Hf", 0.2725, 0.8509, 0.7189], ["O", 0.7747, 0.1459, 0.7795], ["B", 0.9015, 0.339, 0.9512], ["O", 0.0656, 0.4661, 0.6878], ["O", 0.0048, 0.005, 0.6414], ["B", 0.7458, 0.7378, 0.6556], ["O", 0.3641, 0.0176, 0.8851], ["Hf", 0.64, 0.2852, 0.9198], ["O", 0.8283, 0.6214, 0.8292], ["B", 0.3375, 0.6202, 0.9343], ["B", 0.3655, 0.8935, 0.8905], ["O", 0.0189, 0.6857, 0.909], ["B", 0.4425, 0.4521, 0.6689], ["O", 0.6622, 0.3418, 0.8771], ["B", 0.7348, 0.0349, 0.8633], ["O", 0.7543, 0.7024, 0.7539], ["O", 0.5962, 0.0891, 0.9216], ["B", 0.0558, 0.5565, 0.669], ["O", 0.4826, 0.9704, 0.9656], ["B", 0.5459, 0.339, 0.8631], ["O", 0.9898, 0.4705, 0.9647], ["O", 0.7757, 0.8033, 0.8635], ["O", 0.8475, 0.2058, 0.9641], ["B", 0.8329, 0.4057, 0.7205], ["O", 0.9964, 0.6691, 0.7942], ["O", 0.1426, 0.2863, 0.9652], ["B", 0.5521, 0.6622, 0.9517], ["B", 0.9241, 0.7263, 0.8101], ["B", 0.3449, 0.0722, 0.8591], ["O", 0.0174, 0.2303, 0.7238], ["B", 0.0719, 0.0231, 0.6678], ["O", 0.4583, 0.3413, 0.6802], ["B", 0.114, 0.1588, 0.9519], ["O", 0.3438, 0.1726, 0.9653], ["O", 0.0067, 0.4817, 0.8586], ["O", 0.1566, 0.8487, 0.9638], ["O", 0.4497, 0.1184, 0.6809], ["O", 0.225, 0.553, 0.9154], ["B", 0.4126, 0.8355, 0.6566], ["B", 0.4587, 0.3464, 0.7476], ["B", 0.2215, 0.1817, 0.7633], ["O", 0.7329, 0.3052, 0.8096], ["O", 0.3974, 0.8442, 0.6857], ["B", 0.332, 0.2064, 0.9364], ["O", 0.3547, 0.7977, 0.8691], ["Hf", 0.8723, 0.7617, 0.7191], ["O", 0.8058, 0.1606, 0.643], ["O", 0.2303, 0.9855, 0.8416], ["O", 0.3091, 0.2715, 0.7417], ["Hf", 0.1159, 0.0502, 0.8203], ["O", 0.0259, 0.2042, 0.8103], ["O", 0.5292, 0.272, 0.7532], ["O", 0.5269, 0.4917, 0.7484], ["O", 0.3152, 0.645, 0.9635], ["O", 0.8429, 0.6809, 0.9641], ["O", 0.0659, 0.8959, 0.6801], ["O", 0.6843, 0.8107, 0.6414], ["O", 0.894, 0.8789, 0.91], ["Hf", 0.6548, 0.1759, 0.6679], ["O", 0.0911, 0.6939, 0.6804], ["Hf", 0.9081, 0.4776, 0.8227], ["O", 0.1914, 0.1635, 0.9273], ["B", 0.9658, 0.1592, 0.8385], ["O", 0.0696, 0.1116, 0.7591], ["O", 0.7415, 0.7215, 0.685], ["B", 0.0986, 0.8067, 0.6642], ["O", 0.0386, 0.1096, 0.8548], ["O", 0.6436, 0.7955, 0.9642], ["O", 0.8747, 0.3515, 0.9215], ["O", 0.8343, 0.1459, 0.8451], ["O", 0.3813, 0.016, 0.7441], ["B", 0.6275, 0.5999, 0.7666], ["B", 0.4876, 0.9749, 0.9358], ["O", 0.3602, 0.4914, 0.6849], ["Hf", 0.9916, 0.8118, 0.9365], ["O", 0.4294, 0.214, 0.8519], ["B", 0.4141, 0.2097, 0.6676], ["O", 0.9154, 0.9676, 0.7201], ["O", 0.7818, 0.0002, 0.8884], ["O", 0.0028, 0.5219, 0.6412], ["O", 0.4759, 0.6534, 0.9266], ["O", 0.5434, 0.4632, 0.8587], ["O", 0.2669, 0.161, 0.7893], ["O", 0.5024, 0.9698, 0.641], ["O", 0.0346, 0.4572, 0.7904], ["B", 0.4809, 0.8227, 0.8552], ["O", 0.8242, 0.6856, 0.6401], ["Hf", 0.6316, 0.6461, 0.8384], ["Hf", 0.156, 0.3417, 0.6854], ["O", 0.5937, 0.9665, 0.8548], ["O", 0.6019, 0.6054, 0.7954], ["O", 0.3807, 0.8649, 0.9196]]}, "definitions": "The barrier for holes is the channel's valence edge less the insulator's, and that for electrons is the insulator's conduction edge less the channel's. By our own rule, the glass's valence edge passes over one filled level for every 20 anions, which in oxides usually puts it 0.2 to 0.7 eV under the highest, and with nitrogen can put it further. Its conduction edge passes over up to as many empty levels that are spread over fewer than ten atoms.", "run_times": ["r²SCAN and HSE06 on the channel's crystal (8 atoms): 8 s on 16 vCPUs (Intel Xeon).", "melt, quench and vibrations of the glass with PET-MAD, 6 runs (114 atoms): 2,106 to 2,471 s each on 4 vCPUs (AMD EPYC).", "r²SCAN relaxation of the glass in the DFT code, 6 runs (114 atoms): 298 to 547 s each on 16 vCPUs (AMD EPYC).", "levels of the glass in the DFT code, once with HSE06 and twice with dielectric-dependent PBE0, 6 runs (114 atoms): 301 to 802 s each on 16 vCPUs (AMD EPYC, Intel Xeon).", "melt and quench of the insulator on the channel with PET-MAD, 10 runs (286 atoms): 1,224 to 2,469 s each on 16 vCPUs (AMD EPYC).", "r²SCAN relaxation of the stack in the DFT code, 10 runs (382 atoms): 281 to 512 s each on 16 vCPUs (Intel Xeon)."]}